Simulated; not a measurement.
{"formula": "BaO", "space_group": "P6_3/m", "property": "spin–orbit splittings at the band edges", "method": {"name": "r²SCAN with spin–orbit coupling", "program": "dft", "known_error": "In our tests on 11 semiconductors with no atom heavier than tellurium, r²SCAN's split-off energies were typically 5% under the measured ones (in Carrier and Wei, arXiv:cond-mat/0403409), while its gaps are usually too narrow, and its spin splittings have had only one test against measurement (Sakano et al., arXiv:1205.3005)."}, "notes": ["The bands, and so the gap, were made self-consistent with spin–orbit coupling, with no atom moved.", "The crystal has an inversion, which with time reversal keeps every level twofold, so no band's spins are split.", "Coordinates of k are in the reciprocal axes of the conventional cell.", "The remaining notes are on the crystal's structure and ground state.", "The gap in r²SCAN+rVV10 is typically 20 to 30% too narrow, by our tests."], "values": {"r²SCAN_gap_without_the_coupling_eV": 1.56, "r²SCAN_gap_with_the_coupling_eV": 1.55, "valence_top_at": "near k = (0, 0, 0.35)", "conduction_bottom_at": "Γ", "valence_spin_splitting_meV": 0, "valence_spin_splitting_coefficient_α_eV_Å": 0, "conduction_spin_splitting_meV": 0, "conduction_spin_splitting_coefficient_α_eV_Å": 0}, "measured": ["Measured on BaO (NaCl structure, Fm-3m): band gap 3.98 eV (2 K, direct, at X).", "Measured on BaO (phase not stated): band gap 3.98 eV (2 K, direct, at X).", "Measured on BaO (rocksalt, Fm-3m): band gap 4.0 eV."], "structure": {"cell": {"a": 9.959, "c": 4.404}, "sites": [["Ba", "6h", 0.0792, 0.4036, 0.25], ["O", "6h", 0.0738, 0.6576, 0.25]], "relaxed_in": "r²SCAN+rVV10", "starting_structure": "a calculated one from the Alexandria database"}, "ground_state": {"method": "r²SCAN+rVV10", "program": "dft", "energy_above_hull_meV_per_atom": 211, "magnetic_order": "none"}, "notes_on_the_results": {"notes": ["Without the coupling, neither edge is a threefold level that lies clear of the other bands, so no split-off energy is given.", "The remaining notes are on the crystal's structure and ground state.", "The crystal lies 211 meV per atom above another structure of this formula, a measured one (COD 9008599) in space group Fm-3m."]}, "run_times": {"this_property": ["r²SCAN single point, 2 runs (12 atoms): 9 s (45 k-points) and 16 s (144 k-points) on 4 vCPUs (AMD EPYC).", "r²SCAN single point with band energies (12 atoms, 45 k-points, bands at 59 k-points): 7 s on 16 vCPUs (AMD EPYC).", "r²SCAN single point with band energies (12 atoms, 45 k-points, bands at 9 k-points): 11 s on 4 vCPUs (AMD EPYC).", "r²SCAN+SOC single point with band energies (12 atoms, 45 k-points, with a search for the band edges over many further k-points): 8 s on 16 vCPUs (AMD EPYC).", "Together these used 6.4 vCPU-minutes."]}}